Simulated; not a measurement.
{"formula": "Ni3C", "space_group": "Pnma", "property": "relaxed structure and formation energy", "method": {"name": "r²SCAN", "program": "dft", "known_error": "On alloys and other crystals with few anions or none in our tests, it missed measured formation enthalpies by 0.05 eV per atom and volumes by 1.5% on average. Its competing phases and elements may have used any of our builds. Put on one zero, their energies agreed within 0.13 meV per atom in nine of ten, but about one magnetic run in fifty ended in another state."}, "notes": ["A learned potential took the relaxation's first steps, and DFT finished it. No distortion of lower symmetry was looked for, except any that an order of spins or orbitals brings, so the crystal may be unstable against one.", "The hull is built from a list of measured and predicted phases of these elements, in the same method. Most of those were relaxed by a learned potential and then loosely by DFT, which in a few left the potential's cell as it was.", "In our tests the cohesive energies of 22 transition metals missed by 0.4 eV per atom on average, and a compound carries its elements' errors in proportion.", "The states at the Fermi level are averaged over about 0.1 eV.", "A label such as Ni1 counts that element's sites, in the structure's order."], "values": {"formation_energy_eV_per_atom": 0.111, "energy_above_hull_meV_per_atom": 111, "cohesive_energy_eV_per_atom": 5.28, "band_gap_eV": 0.0, "states_at_fermi_level_per_eV_per_atom": 0.57, "unenhanced_sommerfeld_coefficient_mJ_per_K2_per_mol_of_atoms": 1.34, "density_g_per_cm3": 8.6, "volume_Å3_per_atom": 9.08, "magnetic_order": "none", "dimensions_of_bonding": 3, "is_polar": false, "nearest_neighbours_Å": {"Ni–C": 1.9}, "neighbours": {"Ni1": "2 C at 1.90 and 1.92 Å (145° apart) and 12 Ni at 2.51 to 2.65 Å", "Ni2": "3 C (1 at 1.94, 1 at 1.96 and 1 at 2.42 Å, the nearest two 100° apart) and 11 Ni at 2.38 to 2.65 Å", "C": "8 Ni (6 at 1.90 to 1.96 and 2 at 2.42 Å)"}, "lowest_mixture_of_other_formulas": [{"formula": "Ni", "share_of_atoms": 0.75}, {"formula": "C", "share_of_atoms": 0.25}], "energy_above_that_mixture_meV_per_atom": 111}, "measured": ["Measured on Ni3C (R-3c): density 7.95 g/cm³ (298 K).", "Measured on Ni3C (R-3c): density 7.957 g/cm³ (298 K).", "Measured on Ni3C (R-3c): density 7.88 g/cm³ (X-ray).", "Measured on Ni3C (R-3c): formation enthalpy 38.5 kJ/mol (298 K).", "Measured on Ni3C (R-3c): formation enthalpy 0.0998 eV/atom (298 K).", "Measured on Ni3C (R-3c): formation enthalpy 38.49 kJ/mol (298 K)."], "structure": {"cell": {"a": 4.888, "b": 6.719, "c": 4.423}, "sites": [["Ni", "4c", 0.0424, 0.25, 0.1644], ["Ni", "8d", 0.1737, 0.0727, 0.6782], ["C", "4c", 0.382, 0.25, 0.9453]], "relaxed_in": "r²SCAN", "before_relaxation": {"source": "a calculated one from the Alexandria database", "space_group": "Pnma", "cell": {"a": 4.938, "b": 6.776, "c": 4.45}, "sites": [["Ni", "4c", 0.0431, 0.25, 0.1641], ["Ni", "8d", 0.1733, 0.0731, 0.6783], ["C", "4c", 0.3815, 0.25, 0.9453]]}}, "notes_on_the_results": {"notes": ["Through its 2 C, Ni1 shares corners with 14 Ni (Ni–C–Ni 70 to 141°). Through its 3 C, Ni2 shares edges with 2 Ni, and corners with 17 Ni (Ni–C–Ni 70 to 141°).", "The formation energy is relative to ferromagnetic fcc Ni and graphite.", "Another structure of this formula, one from the Materials Project in space group R-3c, lies 35 meV per atom below the crystal. That structure has a formation energy of 0.076 eV per atom and 9.6 Å³ per atom, and is listed with 8 atoms in its primitive cell. On its own mesh of k-points, that structure's gap is zero in r²SCAN. The Materials Project or the COD lists a sample in that space group.", "The relaxed crystal is itself among the listed phases, one built by analogy with a form of Fe₃C.", "No lower state came from starting with parallel spins."]}, "run_times": {"relaxation_and_ground_state": ["The learned potential PET-OMat, first guess at the structure, which DFT may not use (16 atoms): 7 s on 4 vCPUs (AMD EPYC).", "r²SCAN single point, 2 runs (16 atoms): 28 s (240 k-points, light settings) and 38 s (72 k-points, spin-polarised) on 4 vCPUs (Intel Xeon).", "r²SCAN single point, 3 runs (16 atoms): from 13 s (240 k-points, spin-polarised, light settings) to 18 s (640 k-points) on 16 vCPUs (Intel Xeon), summing to 46 s.", "r²SCAN relaxation (16 atoms, 240 k-points, 8 steps): 21 s on 16 vCPUs (Intel Xeon).", "r²SCAN single point with band energies (16 atoms, 320 k-points, bands at 270 k-points): 42 s on 16 vCPUs (Intel Xeon).", "Together these used 34 vCPU-minutes."]}}